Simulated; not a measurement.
{"formula": "LiGaTe2", "space_group": "I-42d", "property": "an insulator's quasiparticle gap, with spin–orbit coupling", "method": {"name": "G₀W₀ with spin–orbit coupling, starting from the crystal as relaxed in r²SCAN+rVV10", "program": "dft", "run_in": "G₀W₀ with spin–orbit coupling", "as_run": ["G₀W₀ from r²SCAN, by the DFT code, on the structure that r²SCAN+rVV10 relaxed in the DFT code, with the screening's full dependence on frequency and without phonons. Each band edge is then moved as spin–orbit coupling moves it in r²SCAN."], "by_quantity": ["band gap, least direct gap: G₀W₀ from r²SCAN, plus r²SCAN's shift by spin–orbit coupling"], "in_general": "One step of many-body perturbation theory corrects the band edges, usually r²SCAN's. With elements beyond Ni, each then moves as spin–orbit coupling moves it in r²SCAN. Excitons and phonons are left out. On 23 heavy-atom crystals it missed measured gaps by 0.2 eV on average and 0.9 at worst, mostly too wide. Beyond those, CsF's was 0.8 too narrow. Copper's filled d levels make gaps about 1 eV too narrow, probably partly because our basis is incomplete. The DFT code calculates the quasiparticle levels, and r²SCAN's with and without the coupling. Our own scripts extrapolate the first in plane waves and k-points, interpolate them onto the crystal's denser bands, and add the coupling's effect.", "caveats": ["No parameter was fitted to measurement, but r²SCAN is G₀W₀'s usual start here because it came nearest to measured gaps in tests, which may have included this crystal."]}, "notes": ["G₀W₀ from r²SCAN, by the DFT code, on the structure that r²SCAN+rVV10 relaxed in the DFT code, with the screening's full dependence on frequency and without phonons. Each band edge is then moved as spin–orbit coupling moves it in r²SCAN."], "values": {"band_gap_by_G₀W₀_plus_r²SCAN's_shift_by_spin–orbit_coupling_in_eV": 2.71, "least_direct_gap_by_G₀W₀_plus_r²SCAN's_shift_by_spin–orbit_coupling_in_eV": 2.81, "excess_of_the_least_direct_gap_over_the_band_gap_by_G₀W₀_plus_r²SCAN's_shift_by_spin–orbit_coupling_in_eV": 0.09}, "structure": {"cell": {"a": 6.335, "c": 11.754}, "sites": [["Li", "4a", 0, 0, 0], ["Ga", "4b", 0, 0, 0.5], ["Te", "8d", 0.2654, 0.25, 0.125]], "relaxed_in": "r²SCAN+rVV10", "starting_structure": "a calculated one from the Materials Project"}, "notes_on_the_results": {"notes": ["Band gap in G₀W₀, with spin–orbit coupling: 2.71 eV, indirect, from Γ to the zone-boundary point k = (0.5, 0.5, 0). The least direct gap is 2.81 eV, at Γ. Here k is in the reciprocal axes of the conventional cell. Without the coupling the band gap is 2.96 eV. The steps and the error that follow are of that gap.", "In r²SCAN without rVV10, G₀W₀'s two edge states lie 2.05 eV apart. With bare exact exchange in place of r²SCAN's exchange and correlation they would lie 7.4 eV apart, so screening takes back 4.5 eV. The quasiparticles' weights Z are 0.77 at the top and 0.79 at the bottom.", "Convergence: 32 k-points, with the screening and the empty bands cut off at 100 eV, give an unconverged 2.86 eV. Extrapolating the mesh, from 16 and 32 points, changes that by +0.02 eV. Extrapolating the basis, by runs with harder PAW files and cutoffs of up to 260 eV on a coarser mesh, and by a remainder that is fitted to higher cutoffs in small cells, changes it by +0.07 eV. The numerical error is about ±0.06 eV, mostly from the basis."], "on_the_method": {"caveats": ["The numerical error is about ±0.06 eV, mostly from the basis."], "uncertainty_of_the_calculation": {"band gap": "0.06 eV"}}}, "run_times": {"this_calculation": ["G₀W₀@r²SCAN quasiparticle energies with their ground state, 5 runs (8 atoms): from 7 s (4 k-points, 583 bands, 100 eV screening cutoff) to 50 s (32 k-points, 583 bands, 100 eV screening cutoff) on 4 vCPUs (AMD EPYC), summing to 2.1 min.", "G₀W₀@r²SCAN quasiparticle energies with their ground state (8 atoms, 4 k-points, 2,301 bands, 260 eV screening cutoff): 44 s on 16 vCPUs (AMD EPYC).", "r²SCAN+rVV10 single point with band energies, 2 runs (8 atoms, 36 k-points): 6 s (bands at 5 k-points) and 12 s (bands at 2 k-points) on 4 vCPUs (Intel Xeon).", "r²SCAN single point, 2 runs (8 atoms): 9 s (36 k-points) and 10 s (200 k-points) on 4 vCPUs.", "r²SCAN single point with band energies, 3 runs (8 atoms, 36 k-points): from 6 s (bands at 2 k-points) to 13 s (bands at 49 k-points) on 4 vCPUs, summing to 29 s.", "r²SCAN+SOC single point with band energies (8 atoms, 36 k-points, with a search for the band edges over many further k-points): 4 s on one H100 GPU.", "Together these used 25 vCPU-minutes and 4 s of an H100."]}}